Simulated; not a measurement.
{"formula": "Li2SnSe3", "space_group": "Cc", "property": "effective masses", "method": {"name": "r²SCAN+rVV10 without spin–orbit coupling or phonons, as the bare bands' conductivity masses, averaged over each edge's carriers at 300 K", "program": "The DFT code and BoltzTraP2 26.3.1", "known_error": "In our tests against HSE06 with spin–orbit coupling, r²SCAN's mean masses were 8% off for the electrons of 12 semiconductors and 13% off for the holes of nine, which were mostly too light."}, "notes": ["A carrier's mass is the harmonic mean over directions.", "The distance to the next band is the least at one k-point, among the states within 0.1 eV of the edge.", "Spin–orbit coupling on its heavy atoms can change the masses markedly.", "The remaining notes are on the crystal's structure and ground state.", "The gap in r²SCAN+rVV10 is typically 20 to 30% too narrow, by our tests."], "values": {"electron_mass_mₑ": 0.38, "electron_masses_by_direction_mₑ": {"at 10° from the normal to the ab plane": 0.24, "at 10° from a": 0.44, "along b": 0.64}, "electron_density_of_states_mass_mₑ": 0.37, "effective_density_of_conduction_states_at_300_K_per_cm3": 5.7e+18, "conduction_bottom_at": "Γ", "distance_to_the_next_conduction_band_eV": 0.6, "hole_mass_mₑ": 0.99, "hole_masses_by_direction_mₑ": {"at 12° from the normal to the ab plane": 0.42, "at 12° from a": 2.4, "along b": 3.8}, "hole_density_of_states_mass_mₑ": 1.5, "effective_density_of_valence_states_at_300_K_per_cm3": 4.4e+19, "valence_top_at": "Γ", "distance_to_the_next_valence_band_eV": 0.14}, "structure": {"cell": {"a": 12.522, "b": 7.21, "c": 7.826, "beta": 120.98}, "sites": [["Li", "4a", 0, 0.0658, 0], ["Li", "4a", 0.1739, 0.4123, 0.5264], ["Sn", "4a", 0.3172, 0.0852, -0.0068], ["Se", "4a", 0.1235, 0.0972, 0.3746], ["Se", "4a", 0.2921, 0.4174, 0.897], ["Se", "4a", 0.4575, 0.0797, 0.3828]], "relaxed_in": "r²SCAN+rVV10", "starting_structure": "a measured one from the Crystallography Open Database"}, "ground_state": {"method": "r²SCAN+rVV10", "program": "dft", "energy_above_hull_meV_per_atom": 0, "magnetic_order": "none"}, "run_times": {"this_property": ["r²SCAN+rVV10 single point with band energies, 6 runs (12 atoms, 36 k-points): from 17 s (bands at 55 k-points) to 27 s (bands at 320 k-points) on 16 vCPUs (AMD EPYC), summing to 2.0 min.", "BoltzTraP2, band interpolation and Boltzmann transport (12 atoms, 4 bands, 617 irreducible k-points): 22 s on 4 vCPUs (AMD EPYC).", "Together these used 34 vCPU-minutes."]}}